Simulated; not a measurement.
{"formula": "Hf5Fe3", "space_group": "P4/mmm", "property": "Bader charges", "method": {"name": "r²SCAN, with Bader's analysis of the density", "program": "our DFT code", "known_error": "In our tests on over 100 crystals, our DFT code's and VASP's mean charges of an element differed by 0.01 e in the median, and by about 0.3 e at most, in perchlorates, where our DFT code's match a calculation with all the electrons."}, "notes": ["Sites are numbered by element in the order of the structure's list, and are given only where an element's atoms differ by 0.05 e or more.", "A Bader charge is not an oxidation state: in a salt it's usually smaller, and in an alloy it also counts how the atoms share the space.", "Our own script averages the atoms' charges, and gives any maximum of the density on a bond between two like atoms of a non-metal or metalloid to those atoms.", "Electrons between the atoms, as in an electride, count as an atom's unless the density has a maximum there.", "The values leave out spin–orbit coupling.", "The remaining notes are on the crystal's structure and ground state.", "r²SCAN puts the magnetic metals Cr, Fe and Co too low in energy beside many of their compounds, so one that has been made can seem unstable, most of all where that element is among its competing phases.", "r²SCAN can give a metal moments that are too large, or that the real one lacks, and can choose the wrong order."], "structure": {"cell": {"a": 3.179, "c": 13.815}, "sites": [["Hf", "1a", 0, 0, 0], ["Hf", "2g", 0, 0, 0.224], ["Hf", "2h", 0.5, 0.5, 0.3878], ["Fe", "1b", 0, 0, 0.5], ["Fe", "2h", 0.5, 0.5, 0.1157]], "relaxed_in": "r²SCAN", "starting_structure": "a calculated one from the Alexandria database"}, "values": {"mean_charges_e": {"Hf": 0.82, "Fe": -1.37}, "charges_of_unlike_sites_e": {"Hf1": 1.26, "Hf2": 0.75, "Hf3": 0.67}, "mean_basin_volumes_Å3": {"Hf": 17.1, "Fe": 18.0}}, "ground_state": {"method": "r²SCAN", "program": "our DFT code", "energy_above_hull_meV_per_atom": 93, "magnetic_order": "ferromagnetic"}, "run_times": {"this_property": ["Our DFT code, r²SCAN single point with Bader charges (8 atoms, 676 k-points, spin-polarised): 90 s on 4 vCPUs (AMD EPYC)."]}}